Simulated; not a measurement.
{"series": "WS₂ in rhombohedral (ABC) stacking", "what_changes": "the number of layers", "about": "These values are gathered from the members' own records, and the series may have further members that aren't given here. A pair of members is compared in the methods that have both. The methods disagree on it if two put it in opposite orders, each by more than any stated margin, and it's otherwise too close to tell if one is within that margin. Signs are counted likewise. A percentage is null where the mean size is within the margin. Agreement between methods doesn't show that they're right.", "quantities": [{"quantity": "the potential's step, in mV", "methods_and_checks": ["Plane-wave PAW DFT in VASP, for free-standing layers with static nuclei, each in its method's own structure. Any values in HSE06 or the RPA are instead single points on the r²SCAN+rVV10 structures. Each layer's type of structure is assumed, and it may never have been made in that form. A stacking's letters are its planes' sites from the bottom, with capitals for the anions and a space between layers. A step is the electrostatic potential in the vacuum above less that below. r²SCAN+rVV10's steps are 10% off measured ones in bilayers and 20% in thicker stacks, for BN and dichalcogenides. It puts MoS₂'s above those of WS₂, MoSe₂ and WSe₂, where the one study of all four puts it lowest. Binding energies and gaps weren't checked against measurements. "], "members": [{"member": "3 layers, as AbA BcB CaC", "r²SCAN+rVV10": -107.9, "LDA": -159.1, "HSE06-D3(BJ)": -97.0}, {"member": "4 layers, as AbA BcB CaC AbA", "r²SCAN+rVV10": -162.1, "LDA": -238.3, "HSE06-D3(BJ)": -145.4}, {"member": "5 layers, as AbA BcB CaC AbA BcB", "r²SCAN+rVV10": -217.7, "LDA": -316.3, "HSE06-D3(BJ)": -195.3}, {"member": "6 layers, as AbA BcB CaC AbA BcB CaC", "r²SCAN+rVV10": -273.2, "LDA": -396.4, "HSE06-D3(BJ)": -245.2}, {"member": "7 layers, as AbA BcB CaC AbA BcB CaC AbA", "r²SCAN+rVV10": -328.3, "LDA": -475.1, "HSE06-D3(BJ)": -294.8}, {"member": "8 layers, as AbA BcB CaC AbA BcB CaC AbA BcB", "r²SCAN+rVV10": -383.3, "LDA": -555.6, "HSE06-D3(BJ)": -344.2}], "agreement": {"margin": 2.0, "all methods": {"on_each_member's_sign": {"disagree": 0}, "on_each_pair's_order": {"agree": 15, "disagree": 0}}, "LDA against r²SCAN+rVV10": {"on_each_member's_sign": {"disagree": 0}, "on_each_pair's_order": {"agree": 15, "disagree": 0}, "mean_difference": -111.0, "mean_absolute_difference_as_percent_of_the_mean_size": 45.4, "mean_absolute_difference_in_changes_between_members_as_percent_of_their_mean_size": 43.6}, "HSE06-D3(BJ) against r²SCAN+rVV10": {"on_each_member's_sign": {"disagree": 0}, "on_each_pair's_order": {"agree": 15, "disagree": 0}, "mean_difference": 25.1, "mean_absolute_difference_as_percent_of_the_mean_size": 10.2, "mean_absolute_difference_in_changes_between_members_as_percent_of_their_mean_size": 10.2}}}, {"quantity": "the binding energy per interface, in meV/Å²"}, {"quantity": "the gap, in eV", "methods_and_checks": ["Plane-wave PAW DFT in VASP, for free-standing layers with static nuclei, each in its method's own structure. Any values in HSE06 or the RPA are instead single points on the r²SCAN+rVV10 structures. Each layer's type of structure is assumed, and it may never have been made in that form. A stacking's letters are its planes' sites from the bottom, with capitals for the anions and a space between layers. A step is the electrostatic potential in the vacuum above less that below. r²SCAN+rVV10's steps are 10% off measured ones in bilayers and 20% in thicker stacks, for BN and dichalcogenides. It puts MoS₂'s above those of WS₂, MoSe₂ and WSe₂, where the one study of all four puts it lowest. Binding energies and gaps weren't checked against measurements. "], "members": [{"member": "3 layers, as AbA BcB CaC", "r²SCAN+rVV10": 1.352, "LDA": 1.098, "HSE06": 1.749}, {"member": "4 layers, as AbA BcB CaC AbA", "r²SCAN+rVV10": 1.268, "LDA": 0.978, "HSE06": 1.672}, {"member": "5 layers, as AbA BcB CaC AbA BcB", "r²SCAN+rVV10": 1.204, "LDA": 0.893, "HSE06": 1.611}, {"member": "6 layers, as AbA BcB CaC AbA BcB CaC", "r²SCAN+rVV10": 1.146, "LDA": 0.811, "HSE06": 1.558}, {"member": "7 layers, as AbA BcB CaC AbA BcB CaC AbA", "r²SCAN+rVV10": 1.091, "LDA": 0.732, "HSE06": 1.507}, {"member": "8 layers, as AbA BcB CaC AbA BcB CaC AbA BcB", "r²SCAN+rVV10": 1.037, "LDA": 0.651, "HSE06": 1.459}], "agreement": {"margin": 0.01, "all methods": {"on_each_member's_sign": {"disagree": 0}, "on_each_pair's_order": {"agree": 15, "disagree": 0}}, "LDA against r²SCAN+rVV10": {"on_each_member's_sign": {"disagree": 0}, "on_each_pair's_order": {"agree": 15, "disagree": 0}, "mean_difference": -0.322, "mean_absolute_difference_as_percent_of_the_mean_size": 27.3, "mean_absolute_difference_in_changes_between_members_as_percent_of_their_mean_size": 41.2}, "HSE06 against r²SCAN+rVV10": {"on_each_member's_sign": {"disagree": 0}, "on_each_pair's_order": {"agree": 15, "disagree": 0}, "mean_difference": 0.41, "mean_absolute_difference_as_percent_of_the_mean_size": 34.6, "mean_absolute_difference_in_changes_between_members_as_percent_of_their_mean_size": 7.7}}}]}